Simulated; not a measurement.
{"formula": "Na4Pa3TaN8", "space_group": "R-3m", "property": "spin–orbit splittings at the band edges", "method": {"name": "r²SCAN with spin–orbit coupling", "program": "dft", "known_error": "In our tests on 11 semiconductors with no atom heavier than tellurium, r²SCAN's split-off energies were typically 5% under the measured ones (in Carrier and Wei, arXiv:cond-mat/0403409), while its gaps are usually too narrow, and its spin splittings have had only one test against measurement (Sakano et al., arXiv:1205.3005)."}, "notes": ["The bands, and so the gap, were made self-consistent with spin–orbit coupling, with no atom moved.", "The crystal has an inversion, which with time reversal keeps every level twofold, so no band's spins are split.", "Coordinates of k are in the reciprocal axes of the conventional cell.", "The remaining notes are on the crystal's structure and ground state.", "Few compounds of Pa have been made, so a missing competing phase is likelier than usual.", "The gap in r²SCAN is typically 20 to 30% too narrow, by our tests.", "With spin–orbit coupling a gap in r²SCAN is usually too narrow, so it needn't be nearer the real one than the gap without."], "structure": {"cell": {"a": 6.911, "c": 16.937}, "sites": [["Na", "3a", 0, 0, 0], ["Na", "9e", 0.5, 0, 0], ["Pa", "9d", 0.5, 0, 0.5], ["Ta", "3b", 0, 0, 0.5], ["N", "6c", 0, 0, 0.2296], ["N", "18h", 0.1579, 0.8421, 0.5623]], "relaxed_in": "r²SCAN", "starting_structure": "a calculated one from the Alexandria database"}, "values": {"r²SCAN_gap_without_the_coupling_eV": 1.81, "r²SCAN_gap_with_the_coupling_eV": 1.39, "valence_top_at": "zone-boundary point k = (0, 0, 1.5)", "conduction_bottom_at": "zone-boundary point k = (0, 0.5, 1)", "valence_spin_splitting_meV": 0, "valence_spin_splitting_coefficient_α_eV_Å": 0, "conduction_spin_splitting_meV": 0, "conduction_spin_splitting_coefficient_α_eV_Å": 0}, "ground_state": {"method": "r²SCAN", "program": "dft", "energy_above_hull_meV_per_atom": 44, "magnetic_order": "none"}, "notes_on_the_results": {"notes": ["Without the coupling, the valence edge at the zone-boundary point k = (0, 0, 1.5) has three levels within 180 meV. With it, the second pair of levels there lies 406 meV lower than the first, and the third 738 meV lower. The closest fit to one threefold level has a split-off energy of 520 meV. That doesn't count as a value, since the fit misses one of the levels by 153 meV.", "Without the coupling, the conduction edge isn't a threefold level that lies clear of the other bands, so it gets no split-off energy."]}, "run_times": {"this_property": ["r²SCAN+SOC single point with band energies (16 atoms, 50 k-points, with a search for the band edges over many further k-points): 30 s on 16 vCPUs (Intel Xeon)."]}}